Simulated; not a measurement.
{"formula": "Ce4WO10", "space_group": "I4/m", "property": "Bader charges", "method": {"name": "r²SCAN+U (U = 1 eV on Ce and 3 eV on W), with Bader's analysis of the density", "program": "our DFT code", "known_error": "In our tests on over 100 crystals, our DFT code's and VASP's mean charges of an element differed by 0.01 e in the median, and by about 0.3 e at most, in perchlorates, where our DFT code's match a calculation with all the electrons."}, "notes": ["A Bader charge is not an oxidation state: in a salt it's usually smaller, and in an alloy it also counts how the atoms share the space.", "Our own script averages the atoms' charges, and gives any maximum of the density on a bond between two like atoms of a non-metal or metalloid to those atoms.", "The values leave out spin–orbit coupling.", "The remaining notes are on the crystal's structure and ground state.", "The gap in r²SCAN+U may be too narrow, but a U on Mo or W can also open a gap in a crystal that is really a metal.", "The magnetic orders were compared without spin–orbit coupling, which is strong on W, and can change which is lowest.", "r²SCAN+U can choose the wrong magnetic order, or give one to a crystal that really has none."], "structure": {"cell": {"a": 8.451, "c": 5.349}, "sites": [["Ce", "8h", 0.2028, 0.399, 0], ["W", "2a", 0, 0, 0], ["O", "4d", 0, 0.5, 0.25], ["O", "16i", 0.0977, 0.1895, 0.2375]], "relaxed_in": "r²SCAN+U (U = 1 eV on Ce and 3 eV on W)", "starting_structure": "a calculated one from the Alexandria database"}, "values": {"mean_charges_e": {"Ce": 2.42, "W": 2.53, "O": -1.22}, "mean_basin_volumes_Å3": {"Ce": 14.8, "W": 11.7, "O": 12.0}}, "ground_state": {"method": "r²SCAN+U", "program": "our DFT code", "energy_above_hull_meV_per_atom": 116, "magnetic_order": "ferromagnetic"}, "run_times": {"this_property": ["Our DFT code, r²SCAN+U single point with Bader charges (15 atoms, 256 k-points, spin-polarised): 47 s on 16 vCPUs (Intel Xeon)."]}}